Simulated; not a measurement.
{"formula": "Y2PdSi", "space_group": "Amm2", "property": "plasma frequency and Fermi velocity", "method": {"name": "r²SCAN", "program": "The DFT code and BoltzTraP2 26.3.1", "known_error": "In our tests on 28 metals, its plasma frequencies missed the measured ones by 13% in the median and were mostly too high, most of all in the magnets Fe and FeSn, at 1.7 and 2.6 times the measured."}, "notes": ["BoltzTraP2 interpolated the bands from 369 irreducible k-points. The sums over the Fermi surface are at 300 K, without spin–orbit coupling. The plasma frequency is Drude's, unscreened. All electrons are taken to have one mean free path λ, which isn't calculated. Correlations that make electrons heavier are left out."], "values": {"plasma_frequency_eV": 2.62, "rms_fermi_velocity_1e5_m_per_s": 3.7, "resistivity_times_mean_free_path_1e-16_ohm_m2": 28.2, "lowest_plasma_frequency_eV": 1.43, "highest_plasma_frequency_eV": 3.38, "resistivity_times_mean_free_path_along_best_axis_1e-16_ohm_m2": 17.9, "resistivity_times_mean_free_path_along_worst_axis_1e-16_ohm_m2": 70.8}, "structure": {"cell": {"a": 4.228, "b": 3.949, "c": 10.797}, "sites": [["Y", "2a", 0, 0, 0], ["Y", "2b", 0.5, 0, 0.2784], ["Pd", "2a", 0, 0, 0.7128], ["Si", "2b", 0.5, 0, 0.5612]], "relaxed_in": "r²SCAN", "starting_structure": "a calculated one from the Open Quantum Materials Database"}, "ground_state": {"method": "r²SCAN", "program": "dft", "energy_above_hull_meV_per_atom": 13, "magnetic_order": "none"}, "notes_on_the_results": {"notes": ["The plasma frequency is 3.38 eV along b, 2.66 along a and 1.43 along c, with a root mean square of 2.62. On their own k-mesh, these sums have 0.43 states per eV and atom at the Fermi level.", "The resistivity times λ is 17.9 × 10⁻¹⁶ Ω m² along b, 27.5 along a and 70.8 along c, with a harmonic mean of 28.2."]}, "run_times": {"this_property": ["r²SCAN single point with band energies, 3 runs (4 atoms, 480 k-points): from 14 s (bands at 156 k-points) to 19 s (bands at 320 k-points) on 4 vCPUs (AMD EPYC), summing to 51 s.", "BoltzTraP2, band interpolation and Boltzmann transport, 2 runs (4 atoms, 3 bands): 3 s (156 irreducible k-points) and 4 s (369 irreducible k-points) on 4 vCPUs (AMD EPYC).", "Together these used 3.9 vCPU-minutes."]}}